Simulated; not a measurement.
{"formula": "Rb3Mn2Cl7", "space_group": "I4/mmm", "property": "surface energy and band edges", "of": {"face": "(1 1 2)", "termination": "half a plane of Cl, with Cl at 1.03 Å, Rb at 1.12 Å, half a plane of Cl at 1.30 Å and Mn at 1.69 Å beneath it as cut"}, "method": {"name": "r²SCAN+U+rVV10 (U = 1.7 eV on Mn) on a slab, with HSE06 for the band edges that are marked so", "program": "dft", "known_error": "Magnets with a gap are untested, and on ten faces of other crystals ionisation energies were on average 0.8 eV too low in r²SCAN and 0.4 eV off in HSE06, and up to 1.7 and 1.1 too low. No slab in those tests had a U."}, "notes": ["The slab was started in the crystal's magnetic order, and no other was tried at the face.", "The band edges are the crystal's own, and leave out the face's states in the gap.", "The moments are sizes, for each element's outermost atoms, however deep those lie. Each is within a sphere whose radius is about 0.4 of its atom's shortest bond, so a change in that bond at the face changes the value by that alone.", "The cut isn't flat, but goes round some atoms.", "The cut breaks 16.7 Rb–Cl (3.23 to 3.57 Å) and 4.2 Mn–Cl (2.52 Å) bonds per nm², for the two new faces together.", "With a U, the d or f electrons at a face may have several states, and no other was sought.", "The slab is bare and stoichiometric. A learned potential (PET-OMat) chose its cut and starting positions, from which r²SCAN+U+rVV10 relaxed it, with its middle held. A reconstruction may have been missed.", "The remaining notes are on the crystal's structure and ground state.", "In our tests on five chlorides and bromides, the gap in r²SCAN with a U was up to 1.5 eV too narrow.", "r²SCAN+U+rVV10 can choose the wrong magnetic order, or give one to a crystal that really has none."], "caution": "The crystal's structure or ground state is in some doubt; see the notes after the results.", "structure": {"cell": {"a": 5.03, "c": 26.048}, "sites": [["Rb", "2a", 0, 0, 0], ["Rb", "4e", 0, 0, 0.1815], ["Mn", "4e", 0, 0, 0.4015], ["Cl", "2b", 0, 0, 0.5], ["Cl", "4e", 0, 0, 0.3057], ["Cl", "8g", 0, 0.5, 0.0947]], "relaxed_in": "r²SCAN+U+rVV10 (U = 1.7 eV on Mn)", "starting_structure": "a calculated one from the Materials Project", "slab": {"atoms": 72, "thickness_A": 20.6, "surface_cell": {"a": 7.11, "b": 13.5, "gamma": 90.0}}}, "values": {"surface_energy_J_per_m2": 0.38, "ionisation_energy_eV": 7.02, "electron_affinity_eV": 2.3, "ionisation_energy_hse06_eV": 7.54, "electron_affinity_hse06_eV": 2.09, "gap_at_face_eV": 4.27, "filled_surface_states_above_valence_top_eV": 0.45, "tensile_surface_stress_averaged_over_directions_N_per_m": 0.2, "outer_atoms_move_out_from_slab_middle_A": {"Cl": -0.17}, "moment_within_spheres_of_topmost_atoms_μB": {"Mn": 4.36}, "their_moment_within_spheres_in_the_crystal_μB": {"Mn": 4.44}}, "ground_state": {"method": "r²SCAN+U+rVV10", "program": "dft", "energy_above_hull_meV_per_atom": 0, "magnetic_order": "antiferromagnetic"}, "notes_on_the_results": {"notes": ["Another cut of this face gives 0.38 J/m².", "The remaining notes are on the crystal's structure and ground state.", "Learned potentials relaxed some other structures of this formula and put them higher, and DFT didn't calculate them, so one may still be lower."]}, "run_times": {"this_property": ["The learned potential PET-OMat, first guess at the structure, which DFT may not use (24 atoms): 11 s on 4 vCPUs (AMD EPYC).", "The learned potential PET-OMat, screening and relaxations of candidate slabs, 4 runs: from 3.1 min (at most 96 atoms, 1 face) to 6.8 min (at most 200 atoms, 3 faces) on 16 vCPUs, summing to 19 min.", "r²SCAN+U+rVV10 relaxation in a fixed cell, 2 runs (spin-polarised, cell with vacuum): 20 s (24 atoms, 9 k-points, 5 steps) and 1.9 min (48 atoms, 6 k-points, 7 steps) on 16 vCPUs (AMD EPYC).", "r²SCAN+U+rVV10 single point, 4 runs (24 atoms, spin-polarised): from 22 s (24 k-points) to 40 s (20 k-points) on 4 vCPUs (Intel Xeon), summing to 2.0 min.", "r²SCAN+U+rVV10 single point (48 atoms, 6 k-points, spin-polarised, cell with vacuum): 4 s on one H100 GPU.", "r²SCAN+U+rVV10 relaxation in a fixed cell, 8 runs (spin-polarised, cell with vacuum): from 76 s (48 atoms, 9 k-points, 2 steps) to 6.5 min (120 atoms, 4 k-points, 6 steps) on 16 vCPUs (Intel Xeon), summing to 26 min.", "r²SCAN+U+rVV10 single point, 12 runs (spin-polarised, cell with vacuum): from 22 s (72 atoms, 2 k-points) to 3.4 min (120 atoms, 4 k-points) on 16 vCPUs, summing to 18 min.", "r²SCAN+U+rVV10 single point (24 atoms, 4 k-points, spin-polarised, cell with vacuum): 33 s on 4 vCPUs (Intel Xeon).", "r²SCAN+U+rVV10 single point with band energies, 6 runs (spin-polarised): from 9 s (24 atoms, 15 k-points, bands at 1 k-point) to 7.2 min (120 atoms, 4 k-points, bands at 14 k-points, cell with vacuum) on 16 vCPUs, summing to 20 min.", "HSE06 single point with band energies (24 atoms, 15 k-points, bands at 4 k-points, spin-polarised): 58 s on 32 vCPUs (Intel Xeon).", "HSE06 single point, 5 runs (spin-polarised, cell with vacuum): from 83 s (24 atoms, 4 k-points) to 8.1 min (72 atoms, 2 k-points) on 16 vCPUs, summing to 20 min.", "Together these used 29 vCPU-hours and 4 s of an H100.", "These runs were for 5 cuts of its faces together."]}}